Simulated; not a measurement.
{"formula": "BaBi2O6", "space_group": "P-31m", "property": "point defect", "of": {"defect": "K on Ba's site"}, "method": {"name": "r²SCAN supercell at one k-point, searched from several starting structures in PBEsol, corrected for its size, and set against HSE06's band edges", "program": "VASP 6.6.1, with our DFT code for the band edges and the permittivity, and pydefect 0.10.1 for the correction", "known_error": "Twenty-four acceptors' levels were 0.26 eV from measured ones on average, and mostly too deep, and localised holes were up to 0.8 eV too deep; formation energies were 0.5 eV off for Schottky and Frenkel pairs, nearly all in halides, and a like calculation of neutral oxygen vacancies was 0.8 eV off."}, "notes": ["Charges from +1 to −1 were calculated, in a supercell of 54 atoms whose images lie 9.7 Å apart. There, at one mean-value k-point, away from Γ, VASP relaxed ten defect structures with PBEsol, and then, with r²SCAN, the best at each charge that the defect held. A relaxation stops, often at its first step in the second functional, once it is predicted to gain under 4 meV more in the first or 8 meV in the second, and that gain is counted. One that runs out of steps may have up to 50 meV left. The size correction (after Kumagai and Oba) uses a static permittivity of 8.3 to 13.0 by axis.", "The remaining notes are on the crystal's structure and ground state.", "The gap in r²SCAN is typically 20 to 30% too narrow, by our tests."], "caution": "Some of these results are doubtful; see the notes after them.", "values": {"host_band_gap_eV": 2.82, "stable_charges": [1, 0, -1], "transition_levels": [{"charges": "+1/0", "above_valence_band_eV": 0.78, "below_conduction_band_eV": 2.04}, {"charges": "0/-1", "above_valence_band_eV": 0.94, "below_conduction_band_eV": 1.87, "kind": "hole localised at the defect"}], "formation_energy_with_fermi_level_at_valence_band_top_eV": {"+1": 1.68, "0": 2.46, "-1": 3.4}, "formation_energy_with_fermi_level_in_mid_gap_eV": 1.99, "growth_for_these_energies": {"chemical_potentials_from_elements_at_0_K_eV": {"K": -3.13, "Ba": -6.51}, "in_equilibrium_with": ["solid Ba₂Bi₂O₇ (structure by analogy)", "solid Bi₄O₇ from the Materials Project", "solid KBa₂Bi₃O₉ from the Materials Project"]}, "unpaired_electrons": {"+1": 0, "0": 1, "-1": 0}, "capture_of_a_carrier": {"charge_before": 0, "captures": "electron", "zero_phonon_line_eV": 1.87, "relaxation_energy_eV": 0.97, "mean_phonon_energy_meV": 45, "huang_rhys_factor": 21.3, "classical_barrier_to_nonradiative_capture_eV": 0.21, "emission_peak_if_radiative_eV": 0.91, "emission_width_at_300_K_eV": 0.59}}, "structure": {"cell": {"a": 5.606, "c": 5.779}, "sites": [["Ba", "1a", 0, 0, 0], ["Bi", "2d", "1/3", "2/3", 0.5], ["O", "6k", 0.3805, 0, 0.295]], "relaxed_in": "r²SCAN", "starting_structure": "a calculated one, made by putting other elements into a structure from the Materials Project or the Crystallography Open Database and relaxing it with the learned potential PET-OMat"}, "ground_state": {"method": "r²SCAN", "program": "our DFT code", "energy_above_hull_meV_per_atom": 0, "magnetic_order": "none"}, "notes_on_the_results": {"notes": ["Aligned by the mean electrostatic potential, HSE06's valence-band top lies 0.74 eV below r²SCAN's, and its conduction-band bottom 0.20 eV above r²SCAN's, whose gap is 1.87 eV with the supercell's settings. These values leave out spin–orbit coupling, which widens the ground state's gap by 0.03 eV. Unless it is said below, a deep level stays put while those edges move, so its depth changes by that edge's shift.", "At the level (0/−1) the hole is localised on a single O (one with 2 Bi and 1 K neighbours). Its energy is taken from the orbital that it empties, in the distorted cell with that orbital filled, since r²SCAN would spread it out, and moves with the valence-band top from r²SCAN to HSE06.", "At a charge of −1, it has 6 O at 2.76 Å, where Ba had 6 O at 2.73 Å. At a charge of +1, it has 6 O at 2.66 to 2.83 Å, where Ba had 6 O at 2.73 Å, and one O atom has moved 1.7 Å off its site, and two O have formed a bond of 1.47 Å. At a charge of 0 the defect has the localised hole. 82% of its orbital is on one O. The O's 2 bonds to Bi, of 2.10 Å, lengthen by 0.12 Å, and its bond to K, of 2.75 Å, lengthens by 0.04 Å. The O moves 0.21 Å relative to those neighbours.", "By these energies the crystal can't form from O₂ at 1000 K and 1 bar (−1.10 eV for O), so the growth that needs the least of that gas is taken, whether or not it is the best.", "At a charge of 0 the defect can capture an electron from the conduction-band bottom, which frees 1.87 eV. The atoms then move, by 3.5 amu^½ Å in mass-weighted distance, and give 0.97 eV to phonons, so the emission peaks at 0.91 eV. Of that relaxation, 0.30 eV is the correction for the cell's size, mostly for the ions' polarisation beyond it. The motion and its forces are only those within the cell. By the forces that set off that motion, the phonons' mean energy is 45 meV, and so the Huang–Rhys factor is 21. That makes the band 0.49 eV wide at half its height in the cold, and 0.59 eV at 300 K. The two states' parabolas cross 0.21 eV up, which is the classical barrier to capture without light. Any error in HSE06's gap passes into these energies. Stiff modes rule the phonons' mean energy, so the Huang–Rhys factor is a lower bound. In our tests in GaN, this method's emission peaks were 0.15 to 0.9 eV too low.", "By this method a hole also traps itself in the perfect crystal, by 0.67 eV, so no more than the rest of its depth binds it to the defect.", "By this method, the last hole at a charge of +1 is bound hardly more deeply, if at all, than one that traps itself in the perfect crystal, which gains 0.67 eV with its self-interaction avoided. So it may belong or pass to the host, and that charge may not be stable. The charge 0 is stable by only 0.08 eV, which is within this method's error, so it may not be stable at all. This K has no valence electron left to give once the defect's charge is −1, so at +1 the further holes are on the host's atoms. Only the nearest neighbours are listed, so longer bonds may be left out. In such a compound of Bi, HSE06's gap may be too wide as well as too narrow, and the levels' depths err with it. The edges' error also passes into the formation energies of charged states, and of those with a shallow or localised carrier.", "The remaining notes are on the crystal's structure and ground state.", "Learned potentials relaxed some other structures of this formula and put them higher, and DFT didn't calculate them, so one may still be lower."]}, "run_times": {"this_property": ["Our DFT code, HSE06 single point with band energies (9 atoms, 4×4×4 k-mesh, bands at 2 k-points): 25 s on 16 vCPUs (AMD EPYC).", "Our DFT code, r²SCAN single point with band energies (9 atoms, 5×5×5 k-mesh, bands at 4 k-points): 10 s on 4 vCPUs (AMD EPYC).", "Our DFT code, r²SCAN DFPT Γ-point phonons, permittivity and Born charges with their ground state (9 atoms, 5×5×5 k-mesh, further k-points of its own for the field's response): 27 s on 16 vCPUs (AMD EPYC).", "pydefect, finite-size charge corrections, 12 runs: 2 to 3 s each on 4 vCPUs, summing to 28 s.", "Its runs, timed or not, include those on the perfect crystal, and any on an element, but not those behind its hull of competing phases."]}}